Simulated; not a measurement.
{"formula": "NaIrF6", "space_group": "C2/m", "property": "refractive index and optical absorption", "method": {"name": "r²SCAN by independent particles, moved to HSE06's gap, without excitons, local fields, phonons or spin–orbit coupling", "program": "dft", "known_error": "We have no test on magnets, and in our tests on 54 other crystals with direct gaps over 1.2 eV, it missed the refractive index measured below the gap by 3% on average."}, "notes": ["Spin–orbit coupling, which is left out, may change the gap and this spectrum.", "The onsets share the error of HSE06's gap. In our one test on a magnet of a 4d or 5d metal HSE06's gap was about 2 eV wider than the measured one, and in 44 magnetic insulators of 3d metals it missed by 0.7 eV on average.", "The remaining notes are on the crystal's structure and ground state.", "The magnetic orders were compared without spin–orbit coupling, which is strong on Ir, and can change which is lowest.", "r²SCAN can choose the wrong magnetic order, or give one to a crystal that really has none."], "caution": "Some of these results are doubtful; see the notes after them.", "values": {"refractive_index_at_long_wavelengths": 1.58, "electronic_permittivity": 2.49, "refractive_index_at_589_nm": 1.54, "refractive_index_at_589_nm_by_polarisation": {"at 54° from c": 1.42, "at 19° from a": 1.58, "along b": 1.62}, "birefringence_at_long_wavelengths": 0.017, "birefringence_at_589_nm": 0.208, "abbe_number": null, "onset_of_direct_absorption_at_1_per_μm_eV": 2.0, "onset_above_band_gap_eV": 0.01, "onset_of_direct_absorption_at_10_per_μm_eV": 5.15, "direct_absorption_at_589_nm_per_μm": 4.0, "efficiency_of_an_ideal_solar_cell_0.5_μm_thick_by_direct_absorption_percent": 8.8}, "structure": {"cell": {"a": 9.503, "b": 5.935, "c": 5.499, "beta": 124.37}, "sites": [["Na", "2a", 0, 0, 0], ["Ir", "2d", 0, 0.5, 0.5], ["F", "4i", 0.2733, 0, 0.4031], ["F", "8j", 0.0602, 0.2725, 0.7802]], "relaxed_in": "r²SCAN", "starting_structure": "a calculated one from the Alexandria database"}, "ground_state": {"method": "r²SCAN", "program": "dft", "energy_above_hull_meV_per_atom": 5, "magnetic_order": "antiferromagnetic", "kind_of_order_is_decided_in_this_method": false}, "notes_on_the_results": {"notes": ["Every transition is moved up by 1.54 eV, which makes the least direct gap 2.00 eV, as in HSE06. That is also its band gap, to within 0.02 eV.", "The transition across r²SCAN's least direct gap is forbidden or nearly so: its Kane energy 2|p|²/m is under 0.01 eV. No transition at that point up to 3.0 eV higher has a mean Kane energy of 1 eV.", "The polarisations' onsets lie close together: their spread, from where one reaches 1 per μm to where all do, is 0.02 eV.", "Up to 9 eV, the mean ε₂, smoothed by 0.1 eV, has peaks of 0.20 at 2.6 eV, 0.29 at 3.2 eV, 4.5 at 5.6 eV and 0.32 at 6.9 eV.", "Light of 589 nm lies above the direct gap, so the index there is the real part of a complex one, which we haven't tested and which can change fast with the wavelength. The mean index rises by 0.0261 from 656 to 486 nm, for an Abbe number of 20.5, which doesn't count, since the crystal absorbs at or near those wavelengths.", "Sunlight (AM1.5G) offers 14.8 mA/cm² above the band gap of 1.99 eV, of which a film 500 nm thick on a mirror, with no reflection at its front, absorbs 5.7. With only the radiative loss of a perfect absorber with that gap, a film's efficiency would be 8.8%. That is as uncertain as the absorption near the edge.", "The shift exceeds the gap that it corrects, so the strength of the absorption near the edge is uncertain. Where that absorption is strong, the index is uncertain too, even at long wavelengths. In a magnet one shift for all transitions is crude, and those within an ion's own shell, which colour many such crystals, are missing. If p, d or f levels of Ir form a band edge, spin–orbit coupling mixes them, which can brighten a weak or forbidden transition, though not one that parity forbids.", "The remaining notes are on the crystal's structure and ground state.", "The crystal's relaxation began in space group Fm-3m with 8 atoms in the primitive cell, and didn't keep that symmetry.", "The crystal lies 5 meV per atom above another structure of this formula, one built by analogy with a form of LiIrF₆, in space group R-3.", "The magnetic order is undecided, since the lowest states are too close to rank with confidence.", "The gap depends on the order: in r²SCAN and on the same k-points, another state, with a net moment of 2.0 μB per formula unit, has a gap that is 0.10 eV narrower.", "The ground state's band edges weren't searched for again with spin–orbit coupling, so its gap with that may be too wide.", "Without a U, the gap in r²SCAN of a compound with moments on an open d shell can be several times too narrow.", "By the formula's charges, its Ir has four 5d electrons, and in an octahedron spin–orbit coupling usually leaves such an ion with no moment (J = 0). So the real crystal may well have no moments on Ir, and no order of them. In our tests K₂OsBr₆ and Ba₂YIrO₆ kept their moments even with the coupling, though both are really non-magnetic (Warzanowski et al., doi:10.1103/PhysRevB.108.125120, 2023; and Hammerath et al., arXiv:1707.06027, 2017)."]}, "run_times": {"this_property": ["HSE06 single point with band energies (32 atoms, 16 k-points, bands at 3 k-points, spin-polarised): 3.9 min on 16 vCPUs (Intel Xeon).", "r²SCAN single point with independent-particle optics (32 atoms, 80 k-points, 261 bands, k·p interpolation between the k-points, spin-polarised): 2.3 min on 16 vCPUs (Intel Xeon).", "r²SCAN single point with independent-particle optics (32 atoms, 80 k-points, 1 k-point for the optics, 58 empty bands, spin-polarised): 1.9 min on 16 vCPUs (Intel Xeon).", "Together these used 2.1 vCPU-hours."]}}